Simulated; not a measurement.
{"what": "The passage of one C atom through graphene with a four-atom hole (one C and its three neighbours).", "series": ["Non-metal atoms through graphene with a four-atom hole (one C and its three neighbours) (the atom changes)", "C atoms through openings in graphene (the opening changes)"], "method": "Plane-wave PAW DFT in VASP 6.6.1, with Gaussian smearing of 0.05 eV, and a correction of the energy for the cell's dipole. Structures, and every value that names no other method, are from r²SCAN+rVV10 on a shifted 2×2 k-mesh, at its own lattice constant. Structures, paths and vibrations are on quicker settings (450 eV, coarser grids and softer datasets), and the values under energies are single points at 500 eV. At each minimum and top the next lower total moment was tried too. So was the next higher, if the free guest and the empty sheet have that much, if moments were opposed, or if the gap for turning a spin was under 1.2 eV. Where a low-lying state had two or more unpaired electrons on separate atoms, one start with those opposed was tried as well. The values of HSE06+D3(BJ), rev-vdW-DF2, RPBE+D3(0) are single points at those structures, from r²SCAN+rVV10's lowest spin state and any of another total within 0.4 eV, and not their own minima or saddles. D3 is added by the library dftd3, with no three-body term. Each value under energies includes the change that r²SCAN+rVV10 gave on a shifted 4×4 k-mesh. The periodic cell is neutral, with one guest, and the sheet free-standing, with no substrate or field. Spin is collinear, with no spin–orbit coupling. Energies are static, with no zero-point or thermal terms, except where they say so.", "search": "The learned potential PET-MAD-S 1.6 proposed the structures: it dropped the atom on up to ten spots of each face (or of one, where they're alike) and put it at 16 random places in the sheet, all within 3.1 Å of the defect's middle. The minima and tops given here were then relaxed in r²SCAN+rVV10, with every atom free and the cell fixed, by our own optimiser. A hop's images were roughly relaxed across it, each with a spring to its proposed place, and its saddle was then converged with no spring. A saddle's order was tested only in the guest's own vibrations. The atom was also dropped into the widest channel in r²SCAN+rVV10 itself, and straight over the potential's best landing if that lay within the sheet and no other drop had reached it. The path is the lowest over all those hops, which may be joined through copies by symmetry. Hops that looked far lower than the highest weren't climbed. No path was tried on which the atom stays behind in place of one of the sheet's, or carries one away, so a lower route may exist.", "lab_check": "This kind missed its only measured barrier: r²SCAN+rVV10 gives 4.2 eV for H through flat graphene, four times the 1.0 eV that one lab infers for it (Sun et al., arXiv:1912.09220), perhaps of another process. H's binding to graphene is within 3% of a value inferred from its lifetime on graphite, and Si's bond in graphene's vacancy within 4% of its imaged length. Six of seven observed sites or moments are right. The exception is H on h-BN, which is seen on B in a thin film, and here rests unbonded. Nothing is checked for the chalcogenides, or for a barrier at a defect.", "known_errors": "The search can miss a lower path or minimum. Two random cases that were searched again, harder and from another seed, gave the same within 1 meV, which is too few to say how often. The cell's size is still untested for atoms. The other functionals are at the main one's lattice constant, so part of their spread is strain. In graphene and h-BN, RPBE gains about 0.8 eV for each Å by which the sheet's bonds lengthen in all, which can be most of a low barrier, and rev-vdW-DF2 a third of that. ", "definitions": "A minimum counts if the guest has pulled none of the sheet's atoms from its place and lies within 3.9 Å of the defect's axis, or else only where no other was found. A landing is the lowest such one that an atom dropped from that side relaxed into, which can lie within the sheet, or any lower one on the paths at over 0.5 Å from the middle on that side, if the way from there has the same top. A barrier is the path's top over that landing, so it leaves out the energy to get away again afterwards. The binding energy is the free atom's and the empty sheet's, less that of the deepest minimum that counts, which needn't lie on the path. A height is over the sheet's middle plane, as that lies about the atom. ", "empty_sheet": {"cell": "C68", "lattice_constant_A": 2.456, "faces_are_alike": true, "widest_straight_channel_radius_to_the_nuclei_A": 2.25, "buckling_A": 0.0, "cell_moment_muB": {"r²SCAN+rVV10": 1.0, "HSE06+D3(BJ)": 1.0, "rev-vdW-DF2": 0.01, "RPBE+D3(0)": 0.01}, "about_the_moments": "On the finer k-mesh r²SCAN+rVV10 gives the cell 1.22 μB, so these moments come partly from the coarser one.", "about": "It was relaxed from the lowest form that an earlier search, in our DFT code, had found from starts near the plain cut. One whose atoms have hopped to other sites could be lower.", "largest_move_as_the_opening_relaxed_A": 0.43}, "free_atom_moment_muB": {"r²SCAN+rVV10": 2.0, "HSE06+D3(BJ)": 2.0, "rev-vdW-DF2": 2.0, "RPBE+D3(0)": 2.0}, "outcome": "From above the atom relaxes as far as it does from below, so no barrier was found on the way in. What holds it back is the depth of its minimum. In r²SCAN+rVV10 the opening holds the atom 7.5 eV more tightly than the perfect sheet's face does, so getting away costs more than passing. The guest is one of the sheet's own elements, so it can fill an empty site, or change places with one of the sheet's atoms. Only its own passage was searched, and such an exchange may be far easier, so no rate is given.", "energies": {"barrier_from_above_eV": {"r²SCAN+rVV10": 0.0}, "binding_energy_eV": {"r²SCAN+rVV10": 8.51, "HSE06+D3(BJ)": 8.71, "rev-vdW-DF2": 8.12, "RPBE+D3(0)": 7.6}, "deepest_minimum_over_an_adatom_on_the_perfect_sheet_eV": {"r²SCAN+rVV10": -7.51, "HSE06+D3(BJ)": -7.74, "rev-vdW-DF2": -6.78, "RPBE+D3(0)": -6.46}}, "agreement": {"binding_energy": "The 4 functionals span 1.11 eV (13% of r²SCAN+rVV10's value), and agree on the sign."}, "landing_from_above": {"height_A": 0.01, "nearest_neighbours_A": {"C": [1.36, 1.36]}, "moment_in_the_guest's_paw_sphere_muB": 0.52, "guest_bader_charge_e": -0.33, "largest_move_of_a_sheet_atom_A": 0.36, "sheet_bonds_opened": ["C–C from 1.74 to 2.46 Å"], "cell_moment_muB": {"r²SCAN+rVV10": 1.0, "HSE06+D3(BJ)": 1.0, "rev-vdW-DF2": 1.0, "RPBE+D3(0)": 1.0}}, "held_in_the_widest_channel": {"about": "In r²SCAN+rVV10 on the quicker settings, with the atom held at the height at which that is narrowest, and all else roughly relaxed on a spring. It needn't be a minimum or a saddle.", "over_the_free_atom_eV": -2.61}, "structures": {"about": "Cartesian positions in Å, from r²SCAN+rVV10, of the guest and then of 24 of the sheet's atoms about its way.", "cell": [[14.737, 0.0, 0.0], [-7.368, 12.762, 0.0], [0.0, 0.0, 14.0]], "empty": ["C -0.87 2.08 0.00", "C -2.41 4.20 0.00", "C -1.16 3.49 0.00", "C 1.37 -1.79 0.00", "C 2.45 -2.76 0.00", "C 2.23 -0.29 0.00", "C 3.61 -0.74 0.00", "C 0.87 2.08 0.00", "C 2.08 1.20 0.00", "C 0.00 4.28 0.00", "C 1.16 3.50 0.00", "C 3.71 -2.14 0.00", "C 3.50 2.02 0.00", "C 2.41 4.20 0.00", "C 3.61 3.47 0.00", "C -3.61 -0.74 0.00", "C -3.71 -2.14 0.00", "C -2.45 -2.76 0.00", "C -2.24 -0.29 0.00", "C -3.50 2.02 0.00", "C -2.09 1.21 0.00", "C -3.61 3.47 0.00", "C -1.37 -1.79 0.00", "C 0.00 -2.41 0.00"], "landing_from_above": ["C 0.00 1.46 0.01", "C -1.23 2.05 0.01", "C -2.46 4.22 0.01", "C -1.24 3.49 0.01", "C 1.39 -1.76 0.00", "C 2.46 -2.74 0.00", "C 2.37 -0.25 0.00", "C 3.69 -0.76 -0.01", "C 1.23 2.05 0.00", "C 2.40 1.23 0.00", "C 0.00 4.19 0.00", "C 1.24 3.49 0.00", "C 3.74 -2.16 0.00", "C 3.64 2.02 0.00", "C 2.46 4.22 0.00", "C 3.67 3.49 0.00", "C -3.69 -0.76 0.00", "C -3.74 -2.16 0.00", "C -2.46 -2.74 0.00", "C -2.38 -0.24 0.00", "C -3.65 2.03 0.01", "C -2.40 1.23 0.01", "C -3.67 3.49 0.01", "C -1.39 -1.78 0.00", "C 0.00 -2.37 0.00"]}, "run_times": ["r²SCAN+rVV10 relaxations of the perfect sheet's unit in VASP, at eight lattice constants (2 atoms): 292 s on 8 vCPUs (AMD EPYC).", "r²SCAN+rVV10 relaxation in VASP, with any trials of other spin states, 5 runs (68 to 69 atoms): 4,294 to 22,905 s each on 16 vCPUs (AMD EPYC, Intel Xeon).", "a search for resting places and paths, by the learned potential PET-MAD-S 1.6 (69 atoms): 173 s on 8 vCPUs (AMD EPYC).", "r²SCAN+rVV10 relaxation of one image across its path, in VASP (69 atoms): 15,881 s on 16 vCPUs (AMD EPYC).", "single points in VASP, with any trials of other spin states, by r²SCAN+rVV10, rev-vdW-DF2, RPBE+D3(0), 2 runs (68 to 69 atoms): 9,181 to 11,063 s each on 16 vCPUs (AMD EPYC).", "single points in VASP, with any trials of other spin states, by r²SCAN+rVV10, HSE06+D3(BJ), 2 runs (68 to 69 atoms): 8,887 to 9,260 s each on 32 vCPUs (AMD EPYC).", "single points in VASP, with any trials of other spin states, by r²SCAN+rVV10, rev-vdW-DF2, RPBE+D3(0) (1 atoms): 473 s on 8 vCPUs (AMD EPYC).", "single points in VASP, with any trials of other spin states, by r²SCAN+rVV10, HSE06+D3(BJ) (1 atoms): 333 s on 8 vCPUs (AMD EPYC).", "single points in VASP, with any trials of other spin states, by r²SCAN+rVV10 (1 atoms): 150 s on 8 vCPUs (AMD EPYC)."]}